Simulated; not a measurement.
{"formula": "ZnTe", "space_group": "F-43m", "property": "a dopant's or impurity's charge states, levels and formation energy", "of": {"defect": "interstitial W"}, "series": ["Guests between the atoms in ZnTe (F-43m)", "W between the atoms in different crystals"], "results": {"r²SCAN+rVV10": {"method": {"name": "r²SCAN+rVV10 supercell at one k-point, searched from several starting structures in PBEsol, with more supplied afterwards, corrected for its size, and set against HSE06's band edges, with the energies of the states that are stable or nearly so from a larger supercell of 128 atoms", "program": "VASP 6.6.1 for the supercells and the alignment of the band edges, and our DFT code for the host's permittivities, gap in HSE06 and competing phases, with our own scripts for the search, the relaxations and the size correction", "known_error": "As it's run here, against 10 measured levels of interstitials (all in Si or Ge), this method was 0.08 eV off on average, or 7% of the gap (18% at worst), where guessing mid-gap is 27% off. Any that it didn't find in the gap (2) count as at its edge. That passed our mark. As it's run here, against 33 measured levels of 4d and 5d metals on a site (21 in Si or Ge), this method was 0.18 eV off on average, or 14% of the gap (35% at worst), and mostly too high, where guessing mid-gap is 26% off. Any that it didn't find in the gap (5) count as at its edge. That passed our mark. The tests of the method as it's run here weren't blind: the calculation, and our rules for which values count, were refined after results on those cases had been seen, though nothing was fitted to them. Formation energies were checked only for 8 interstitial 3d metals in Si, and were 0.43 eV (16%) from measured ones on average, and mostly too low.", "formation_energies": "They are VASP's, all lowered by 0.07 eV, which is our DFT code's difference from it on single points at a charge of +1, each with its own elements. That is because VASP's PAW files here are lighter."}, "values": {"host_band_gap_in_HSE06_eV": 2.32, "stable_charges": [3, 2, 1, 0, -1, -2], "transition_levels": [{"charges": "+3/+2", "above_valence_band_eV": 0.24, "below_conduction_band_eV": 2.08}, {"charges": "+2/+1", "above_valence_band_eV": 0.79, "below_conduction_band_eV": 1.53}, {"charges": "+1/0", "above_valence_band_eV": 1.37, "below_conduction_band_eV": 0.96}, {"charges": "0/-1", "above_valence_band_eV": 1.9, "below_conduction_band_eV": 0.42}, {"charges": "-1/-2", "above_valence_band_eV": 2.07, "below_conduction_band_eV": 0.25}], "formation_energy_with_fermi_level_at_valence_band_top_eV": {"+3": 3.26, "+2": 3.5, "+1": 4.29, "0": 5.66, "-1": 7.56, "-2": 9.63, "-3": 12.46}, "formation_energy_with_fermi_level_in_mid_gap_eV": 5.45, "growth_for_these_energies": {"favours_the_defect": "most", "chemical_potentials_from_elements_at_0_K_eV": {"W": 0.0}, "in_equilibrium_with": ["elemental W"]}, "unpaired_electrons": {"+3": 3, "+2": 2, "+1": 1, "0": 0, "-1": 3, "-2": 2}, "capture_of_a_carrier": {"charge_before": 0, "captures": "hole", "zero_phonon_line_eV": 1.37, "relaxation_energy_eV": 0.2, "mean_phonon_energy_meV": 17, "huang_rhys_factor": 12.2, "classical_barrier_to_nonradiative_capture_eV": 1.65, "emission_peak_if_radiative_eV": 1.16, "emission_width_at_300_K_eV": 0.25}}, "bader_charges": {"method": "Bader's partition of r²SCAN+rVV10's density in our DFT code, on VASP's structures and spins, in units of e. They are usually much smaller than formal charges.", "by_the_cell's_charge": {"+3": {"guest": 0.84, "nearest_neighbours": [{"element": "Zn", "count": 4, "mean_charge": 0.57, "in_the_perfect_crystal": 0.6}, {"element": "Te", "count": 6, "mean_charge": -0.55, "in_the_perfect_crystal": -0.6}]}, "+2": {"guest": 0.66, "nearest_neighbours": [{"element": "Zn", "count": 4, "mean_charge": 0.56, "in_the_perfect_crystal": 0.6}, {"element": "Te", "count": 6, "mean_charge": -0.57, "in_the_perfect_crystal": -0.6}]}, "+1": {"guest": 0.49, "nearest_neighbours": [{"element": "Zn", "count": 4, "mean_charge": 0.54, "in_the_perfect_crystal": 0.6}, {"element": "Te", "count": 6, "mean_charge": -0.59, "in_the_perfect_crystal": -0.6}]}, "0": {"guest": 0.32, "nearest_neighbours": [{"element": "Zn", "count": 4, "mean_charge": 0.51, "in_the_perfect_crystal": 0.6}, {"element": "Te", "count": 6, "mean_charge": -0.61, "in_the_perfect_crystal": -0.6}]}, "−1": {"guest": 0.54, "nearest_neighbours": [{"element": "Zn", "count": 2, "mean_charge": 0.22, "in_the_perfect_crystal": 0.6}, {"element": "Te", "count": 4, "mean_charge": -0.59, "in_the_perfect_crystal": -0.6}]}, "−2": {"guest": 0.47, "nearest_neighbours": [{"element": "Zn", "count": 3, "mean_charge": 0.26, "in_the_perfect_crystal": 0.6}, {"element": "Te", "count": 4, "mean_charge": -0.61, "in_the_perfect_crystal": -0.6}]}}}, "second_code": {"method": "Our DFT code repeated the stable states in r²SCAN+rVV10 as single points on VASP's structures and spins, with its own PAW files and its own energies of the elements. It then searched each for a lower electronic state, with the spin free and the atoms held. The structures, the band edges, any change in a larger supercell and any hydrogen-like estimate are taken from the first calculation, so those aren't checked.", "levels_above_valence_band": {"(+3/+2)": {"VASP_eV": 0.24, "dft_eV": 0.28, "difference_as_percent_of_the_gap": 1.7}, "(+2/+1)": {"VASP_eV": 0.79, "dft_eV": 0.83, "difference_as_percent_of_the_gap": 1.4}, "(+1/0)": {"VASP_eV": 1.37, "dft_eV": 1.4, "difference_as_percent_of_the_gap": 1.3}, "(0/−1)": {"VASP_eV": 1.9, "dft_eV": 1.9, "difference_as_percent_of_the_gap": -0.4}, "(−1/−2)": {"VASP_eV": 2.07, "dft_eV": 2.07, "difference_as_percent_of_the_gap": -0.1}}, "formation_energy_from_the_elements_in_mid_gap": {"VASP_eV": 5.52, "dft_eV": 5.45, "difference_as_percent": -1.2}, "search_by_charge": {"+3": "It found no state more than 0.05 eV lower.", "+2": "It found no state more than 0.05 eV lower.", "+1": "It found no state more than 0.05 eV lower.", "0": "It found no state more than 0.05 eV lower.", "−1": "It found no state more than 0.05 eV lower.", "−2": "It found no state more than 0.05 eV lower."}}, "g0w0": {"method": "Our DFT code ran G₀W₀ from r²SCAN, without spin–orbit coupling, on the host's own cell, with a k-mesh of 4×4×4, and on the defect's closed shells, with the supercell's 54 sites and one k-point. A closed shell's quasiparticle gives the level with the atoms held, and our own code corrects that for the cell's size, taking its charge as a point. VASP's energy of the relaxation that follows is added where an electron leaves, and subtracted where one arrives. A level that takes several electrons at once is the mean of its steps. These levels weren't converged in the cell's size or checked against measurements, and a d or f level can depend strongly on the functional from which G₀W₀ starts.", "host's_gap_eV": 2.53, "levels": {"(+1/0)": {"r²SCAN+rVV10's_level_as_percent_of_HSE06's_gap": 59, "G₀W₀'s_level_above_its_valence_band_eV": 1.56, "as_percent_of_its_gap": 61, "steps": [{"from_charge": 0, "to_charge": 1, "G₀W₀'s_level_with_the_atoms_held_eV": 1.37, "r²SCAN+rVV10's_relaxation_energy_eV": 0.2, "change_in_a_larger_supercell_eV": -0.02}]}}}}, "HSE06": {"method": {"name": "HSE06 supercell at one k-point, with the atoms relaxed from where r²SCAN+rVV10 left them after a search in PBEsol, and also from where the other hybrid did, and from the structures that were supplied afterwards, and corrected for its size, with r²SCAN+rVV10's changes of energy in a larger supercell of 128 atoms", "program": "Our DFT code, after the semilocal runs in VASP 6.6.1, with our own scripts for the search, the relaxations and the size correction", "known_error": "As it's run here, against 9 measured levels of interstitials (all in Si or Ge), this method was 0.13 eV off on average, or 12% of the gap (28% at worst), where guessing mid-gap is 26% off. Any that it didn't find in the gap (2) count as at its edge. That missed our pass mark, since it lacked over a fifth of the levels. It gave no value for 1 more. As it's run here, against 33 measured levels of 4d and 5d metals on a site (21 in Si or Ge), this method was 0.12 eV off on average, or 10% of the gap (32% at worst), and mostly too high, where guessing mid-gap is 26% off. Any that it didn't find in the gap (6) count as at its edge. That passed our mark. The tests of the method as it's run here weren't blind: the calculation, and our rules for which values count, were refined after results on those cases had been seen, though nothing was fitted to them."}, "values": {"host_band_gap_eV": 2.32, "stable_charges": [3, 2, 1, 0, -1, -2], "transition_levels": [{"charges": "+3/+2", "above_valence_band_eV": 0.28, "below_conduction_band_eV": 2.04}, {"charges": "+2/+1", "above_valence_band_eV": 0.87, "below_conduction_band_eV": 1.45}, {"charges": "+1/0", "above_valence_band_eV": 1.46, "below_conduction_band_eV": 0.86}, {"charges": "0/-1", "above_valence_band_eV": 1.98, "below_conduction_band_eV": 0.34}, {"charges": "-1/-2", "above_valence_band_eV": 2.24, "below_conduction_band_eV": 0.09}], "capture_of_a_carrier": {"charge_before": 2, "captures": "electron", "zero_phonon_line_eV": 1.45, "relaxation_energy_eV": 0.17, "mean_phonon_energy_meV": 19, "huang_rhys_factor": 8.9, "classical_barrier_to_nonradiative_capture_eV": 2.46, "emission_peak_if_radiative_eV": 1.28, "emission_width_at_300_K_eV": 0.22}}}, "DD-RSH-CAM": {"method": {"name": "DD-RSH-CAM supercell at one k-point, with the atoms relaxed from where r²SCAN+rVV10 left them after a search in PBEsol, and from the structures that were supplied afterwards, and corrected for its size, with r²SCAN+rVV10's changes of energy in a larger supercell of 128 atoms", "program": "Our DFT code, after the semilocal runs in VASP 6.6.1, with our own scripts for the search, the relaxations and the size correction", "known_error": "As it's run here, against 9 measured levels of interstitials (all in Si or Ge), this method was 0.23 eV off on average, or 20% of the gap (54% at worst), and mostly too high, where guessing mid-gap is 26% off. Any that it didn't find in the gap (2) count as at its edge. That missed our pass mark, since it lacked over a fifth of the levels. It gave no value for 1 more. As it's run here, against 31 measured levels of 4d and 5d metals on a site (21 in Si or Ge), this method was 0.17 eV off on average, or 13% of the gap (32% at worst), and mostly too high, where guessing mid-gap is 25% off. Any that it didn't find in the gap (6) count as at its edge. That passed our mark. It gave no value for 2 more. The tests of the method as it's run here weren't blind: the calculation, and our rules for which values count, were refined after results on those cases had been seen, though nothing was fitted to them."}, "values": {"host_band_gap_eV": 2.81, "stable_charges": [3, 2, 1, 0, -1, -2], "transition_levels": [{"charges": "+3/+2", "above_valence_band_eV": 0.48, "below_conduction_band_eV": 2.32}, {"charges": "+2/+1", "above_valence_band_eV": 1.08, "below_conduction_band_eV": 1.72}, {"charges": "+1/0", "above_valence_band_eV": 1.69, "below_conduction_band_eV": 1.11}, {"charges": "0/-1", "above_valence_band_eV": 2.26, "below_conduction_band_eV": 0.55}, {"charges": "-1/-2", "above_valence_band_eV": 2.64, "below_conduction_band_eV": 0.17}], "capture_of_a_carrier": {"charge_before": 0, "captures": "hole", "zero_phonon_line_eV": 1.69, "relaxation_energy_eV": 0.22, "mean_phonon_energy_meV": 18, "huang_rhys_factor": 12.2, "classical_barrier_to_nonradiative_capture_eV": 2.49, "emission_peak_if_radiative_eV": 1.47, "emission_width_at_300_K_eV": 0.26}}}}, "agreement": "The functionals r²SCAN+rVV10, HSE06 and DD-RSH-CAM agree that this defect can turn positive (a donor level) or negative (an acceptor level), and that it is stable at a charge of +3, +2, +1, 0, −1 and −2. A level counts here however deep it is, and needn't dope the crystal. Of the levels that can be compared, (−1/−2) differs most: r²SCAN+rVV10, HSE06 and DD-RSH-CAM put it 89%, 97% and 94% of the way up their gaps, and differ by 8% of the gap. These results aren't independent: they share the structures that were supplied, the hybrids otherwise start from r²SCAN+rVV10's structures and spins, or from each other's, and try no other charge, and r²SCAN+rVV10 takes HSE06's band edges.", "formation_energy_from_the_elements_in_mid_gap": {"about": "The guest comes from its element at 0 K, and any atom that it replaces returns to its own, so no compound limits their chemical potentials. The Fermi level is in the middle of HSE06's gap, and each method has its own lowest charge there. The elements have r²SCAN's structures and magnetic orders in each method, but for weak moments and moves worth under 0.05 eV, and any change that r²SCAN found in a larger supercell is added in each, unless the notes on HSE06 say otherwise. Unless it's noted otherwise, the r²SCAN and rev-vdW-DF2 values are VASP's, shifted by our DFT code's difference from it on single points in r²SCAN. The HSE06 value comes from the same code and supercells as its levels, with no dispersion forces. The rev-vdW-DF2 value comes from single points in VASP on r²SCAN's structures and spins, at each charge within 0.5 eV of the lowest in r²SCAN. HSE06's and rev-vdW-DF2's formation energies haven't been checked against measurements. HSE06's value rests on elemental W, and a hybrid is poorly suited to a metal with partly filled d bands.", "r²SCAN+rVV10": {"program": "VASP, shifted towards our DFT code", "charge": 1, "energy_eV": 5.45}, "HSE06": {"program": "our DFT code", "charge": 1, "energy_eV": 5.48, "by_charge_with_fermi_level_at_valence_band_top_eV": {"+3": 3.16, "+2": 3.44, "+1": 4.32, "0": 5.78, "−1": 7.76, "−2": 10.0}}, "rev-vdW-DF2": {"program": "VASP, shifted towards our DFT code", "charge": 1, "energy_eV": 5.45}, "agreement": {"on_the_sign": "they agree", "spread_eV": 0.03, "spread_as_percent_of_the_mean_size": 1}}, "explaining_quantities": {"about": "These are for the first supercell, and the charges that came out stable, except those whose energy is only an estimate. Each functional relaxes from the last one's structure, and stops once it's predicted to gain under 8 meV more (16 in r²SCAN, after its first step), so distances may be a few hundredths of an Å off its own minimum, or still the last one's. One k-point can split bonds that should be equal, by as much as 6% for a soft centre in a narrow gap, and so a splitting of that size doesn't show a real distortion. A guest's move off its site may be false too. Orbitals are Kohn–Sham ones at the supercell's one k-point, which misses the band edges, and count from that functional's own valence-band top with no correction for the cell's charge, so they aren't transition levels. The nearest atoms needn't all be bonded.", "host_band_edges_on_r²SCAN+rVV10's_structure_with_the_mean_potentials_aligned": {"r²SCAN+rVV10": {"valence_band_top_eV": 0.0, "conduction_band_bottom_eV": 1.84}, "HSE06": {"valence_band_top_eV": -0.28, "conduction_band_bottom_eV": 2.05}}, "host_static_permittivity_in_r²SCAN_principal_values": [10.3, 10.3, 10.3], "r²SCAN+rVV10": {"moments_and_shares": "within VASP's atomic spheres", "by_charge": {"+3": {"nearest_atoms_Å": {"Zn": [2.83, 2.83, 2.85, 2.85], "Te": [2.99, 2.99, 2.99, 2.99, 2.99, 2.99]}, "largest_move_of_a_host_atom_Å": 0.21, "the_cell's_moment_μB": 3, "moment_on_the_guest_μB": 2.32, "highest_filled_orbital": {"eV": -0.22, "percent_on_the_guest": 1}, "lowest_empty_orbital": {"eV": 0.83, "percent_on_the_guest": 70}}, "+2": {"nearest_atoms_Å": {"Zn": [2.68, 2.76, 2.86, 2.86], "Te": [2.97, 2.98, 2.98, 3.02, 3.03, 3.11]}, "largest_move_of_a_host_atom_Å": 0.23, "the_cell's_moment_μB": 2, "moment_on_the_guest_μB": 1.55, "highest_filled_orbital": {"eV": 0.43, "percent_on_the_guest": 66}, "lowest_empty_orbital": {"eV": 1.08, "percent_on_the_guest": 68}}, "+1": {"nearest_atoms_Å": {"Zn": [2.64, 2.64, 2.85, 2.86], "Te": [2.96, 3.03, 3.04, 3.04, 3.05, 3.08]}, "largest_move_of_a_host_atom_Å": 0.22, "the_cell's_moment_μB": 1, "moment_on_the_guest_μB": 0.8, "highest_filled_orbital": {"eV": 0.78, "percent_on_the_guest": 66}, "lowest_empty_orbital": {"eV": 1.48, "percent_on_the_guest": 69}}, "0": {"nearest_atoms_Å": {"Zn": [2.65, 2.66, 2.69, 2.71], "Te": [3.05, 3.05, 3.06, 3.06, 3.06, 3.07]}, "largest_move_of_a_host_atom_Å": 0.07, "the_cell's_moment_μB": 0, "highest_filled_orbital": {"eV": 1.06, "percent_on_the_guest": 66}, "lowest_empty_orbital": {"eV": 2.41, "percent_on_the_guest": 32}}, "-1": {"no_atom_moved_in_this_functional": true, "nearest_atoms_Å": {"Zn": [2.54, 2.56], "Te": [2.71, 2.71, 2.77, 2.83]}, "largest_move_of_a_host_atom_Å": 2.74, "the_cell's_moment_μB": 3, "moment_on_the_guest_μB": 2.26, "highest_filled_orbital": {"eV": 1.15, "percent_on_the_guest": 62}, "lowest_empty_orbital": {"eV": 2.06, "percent_on_the_guest": 60}}, "-2": {"no_atom_moved_in_this_functional": true, "nearest_atoms_Å": {"Zn": [2.44, 2.55, 2.69], "Te": [2.72, 2.77, 2.79, 2.83]}, "largest_move_of_a_host_atom_Å": 2.88, "the_cell's_moment_μB": 2, "moment_on_the_guest_μB": 1.58, "highest_filled_orbital": {"eV": 1.13, "percent_on_the_guest": 65}, "lowest_empty_orbital": {"eV": 1.99, "percent_on_the_guest": 61}}}}, "HSE06": {"moments_and_shares": "Hirshfeld's and Voronoi's, in our DFT code", "by_charge": {"+3": {"nearest_atoms_Å": {"Zn": [2.86, 2.86, 2.87, 2.88], "Te": [2.96, 2.96, 2.96, 2.96, 2.96, 2.97]}, "largest_move_of_a_host_atom_Å": 0.24, "the_cell's_moment_μB": 3, "moment_on_the_guest_μB": 2.31, "highest_filled_orbital": {"eV": -0.26, "percent_on_the_guest": 1}, "lowest_empty_orbital": {"eV": 1.44, "percent_on_the_guest": 51}}, "+2": {"nearest_atoms_Å": {"Zn": [2.69, 2.8, 2.89, 2.89], "Te": [2.95, 2.96, 2.96, 2.99, 2.99, 3.05]}, "largest_move_of_a_host_atom_Å": 0.25, "the_cell's_moment_μB": 2, "moment_on_the_guest_μB": 1.54, "highest_filled_orbital": {"eV": 0.42, "percent_on_the_guest": 51}, "lowest_empty_orbital": {"eV": 1.75, "percent_on_the_guest": 49}}, "+1": {"nearest_atoms_Å": {"Zn": [2.66, 2.66, 2.87, 2.88], "Te": [2.93, 3.0, 3.01, 3.01, 3.01, 3.04]}, "largest_move_of_a_host_atom_Å": 0.23, "the_cell's_moment_μB": 1, "moment_on_the_guest_μB": 0.79, "highest_filled_orbital": {"eV": 0.81, "percent_on_the_guest": 50}, "lowest_empty_orbital": {"eV": 2.13, "percent_on_the_guest": 48}}, "0": {"nearest_atoms_Å": {"Zn": [2.67, 2.67, 2.71, 2.72], "Te": [3.03, 3.03, 3.04, 3.03, 3.04, 3.04]}, "largest_move_of_a_host_atom_Å": 0.08, "the_cell's_moment_μB": 0, "highest_filled_orbital": {"eV": 1.11, "percent_on_the_guest": 50}, "lowest_empty_orbital": {"eV": 2.96, "percent_on_the_guest": 13}}, "-1": {"nearest_atoms_Å": {"Zn": [2.55, 2.58], "Te": [2.72, 2.72, 2.76, 2.83]}, "largest_move_of_a_host_atom_Å": 2.75, "the_cell's_moment_μB": 3, "moment_on_the_guest_μB": 2.33, "highest_filled_orbital": {"eV": 1.16, "percent_on_the_guest": 47}, "lowest_empty_orbital": {"eV": 2.69, "percent_on_the_guest": 9}}, "-2": {"nearest_atoms_Å": {"Zn": [2.46, 2.56, 2.7], "Te": [2.72, 2.77, 2.77, 2.82]}, "largest_move_of_a_host_atom_Å": 2.88, "the_cell's_moment_μB": 2, "moment_on_the_guest_μB": 1.62, "highest_filled_orbital": {"eV": 1.14, "percent_on_the_guest": 49}, "lowest_empty_orbital": {"eV": 2.61, "percent_on_the_guest": 36}}}}, "DD-RSH-CAM": {"moments_and_shares": "Hirshfeld's and Voronoi's, in our DFT code", "by_charge": {"+3": {"nearest_atoms_Å": {"Zn": [2.89, 2.89, 2.9, 2.9], "Te": [2.95, 2.95, 2.95, 2.95, 2.95, 2.95]}, "largest_move_of_a_host_atom_Å": 0.27, "the_cell's_moment_μB": 3, "moment_on_the_guest_μB": 2.39, "highest_filled_orbital": {"eV": -0.26, "percent_on_the_guest": 0}, "lowest_empty_orbital": {"eV": 1.8, "percent_on_the_guest": 50}}, "+2": {"nearest_atoms_Å": {"Zn": [2.72, 2.84, 2.91, 2.92], "Te": [2.94, 2.94, 2.94, 2.97, 2.98, 3.03]}, "largest_move_of_a_host_atom_Å": 0.27, "the_cell's_moment_μB": 2, "moment_on_the_guest_μB": 1.6, "highest_filled_orbital": {"eV": 0.46, "percent_on_the_guest": 52}, "lowest_empty_orbital": {"eV": 2.11, "percent_on_the_guest": 48}}, "+1": {"nearest_atoms_Å": {"Zn": [2.68, 2.68, 2.89, 2.9], "Te": [2.93, 2.99, 3.0, 3.0, 3.0, 3.03]}, "largest_move_of_a_host_atom_Å": 0.25, "the_cell's_moment_μB": 1, "moment_on_the_guest_μB": 0.82, "highest_filled_orbital": {"eV": 0.86, "percent_on_the_guest": 52}, "lowest_empty_orbital": {"eV": 2.5, "percent_on_the_guest": 46}}, "0": {"nearest_atoms_Å": {"Zn": [2.69, 2.7, 2.73, 2.74], "Te": [3.01, 3.01, 3.02, 3.02, 3.02, 3.02]}, "largest_move_of_a_host_atom_Å": 0.1, "the_cell's_moment_μB": 0, "highest_filled_orbital": {"eV": 1.16, "percent_on_the_guest": 52}, "lowest_empty_orbital": {"eV": 3.37, "percent_on_the_guest": 13}}, "-1": {"nearest_atoms_Å": {"Zn": [2.56, 2.6], "Te": [2.71, 2.71, 2.75, 2.82]}, "largest_move_of_a_host_atom_Å": 2.76, "the_cell's_moment_μB": 3, "moment_on_the_guest_μB": 2.41, "highest_filled_orbital": {"eV": 1.25, "percent_on_the_guest": 19}, "lowest_empty_orbital": {"eV": 3.08, "percent_on_the_guest": 9}}, "-2": {"nearest_atoms_Å": {"Zn": [2.55, 2.55, 2.63, 2.75], "Te": [2.71, 2.77, 2.86, 2.97]}, "largest_move_of_a_host_atom_Å": 2.16, "the_cell's_moment_μB": 2, "moment_on_the_guest_μB": 1.5, "highest_filled_orbital": {"eV": 1.08, "percent_on_the_guest": 38}, "lowest_empty_orbital": {"eV": 2.83, "percent_on_the_guest": 28}}}}}, "structure": {"host": {"relaxed_in": "r²SCAN+rVV10", "relaxed_by": "our DFT code", "cell": {"a": 6.081}, "sites": [["Zn", "4a", 0, 0, 0], ["Te", "4c", 0.25, 0.25, 0.25]], "starting_structure": "a measured one from the Crystallography Open Database"}, "defect_in_r²SCAN+rVV10": {"supercell_vectors_Å": [[9.122, 0.0, -9.122], [0.0, 9.122, -9.122], [9.122, 9.122, 0.0]], "the_16_nearest_atoms_from_the_guest_by_charge_Å": {"+3": [["Zn", -1.64, -1.62, 1.64], ["Zn", 1.64, -1.63, -1.64], ["Zn", -1.64, 1.66, -1.63], ["Zn", 1.64, 1.66, 1.64], ["Te", 2.99, 0.0, -0.01], ["Te", 0.0, 0.0, -2.99], ["Te", -2.99, 0.0, 0.01], ["Te", -0.01, 0.0, 2.99], ["Te", 0.0, -2.99, 0.0], ["Te", 0.0, 2.99, 0.0], ["Zn", -1.57, -4.57, -1.57], ["Zn", -4.58, -1.56, -1.57], ["Zn", -1.57, -1.55, -4.58], ["Zn", 4.58, -1.56, 1.57], ["Zn", 1.57, -4.57, 1.57], ["Zn", 1.57, -1.56, 4.58]], "+2": [["Zn", 1.52, 1.6, 1.52], ["Zn", -1.56, 1.66, -1.56], ["Zn", 1.67, -1.64, -1.65], ["Zn", -1.65, -1.64, 1.67], ["Te", -0.01, -2.97, -0.01], ["Te", 0.01, -0.04, -2.98], ["Te", -2.98, -0.04, 0.01], ["Te", -0.04, -0.05, 3.02], ["Te", 3.02, -0.05, -0.04], ["Te", -0.02, 3.11, -0.02], ["Zn", 1.54, -4.55, 1.54], ["Zn", -1.55, -4.55, -1.55], ["Zn", -1.56, -1.55, -4.56], ["Zn", -4.57, -1.55, -1.55], ["Zn", 1.54, 1.55, -4.57], ["Zn", -4.57, 1.55, 1.54]], "+1": [["Zn", 1.53, 1.52, 1.53], ["Zn", -1.53, 1.53, -1.52], ["Zn", -1.66, -1.61, 1.66], ["Zn", 1.67, -1.62, -1.66], ["Te", 0.0, -2.96, 0.0], ["Te", 0.06, -0.07, -3.03], ["Te", -3.04, -0.06, 0.06], ["Te", 3.04, -0.07, -0.05], ["Te", -0.05, -0.06, 3.05], ["Te", 0.0, 3.08, 0.0], ["Zn", -1.52, -4.54, -1.52], ["Zn", 1.53, -4.54, 1.53], ["Zn", -1.53, -1.55, -4.55], ["Zn", -4.56, -1.56, -1.53], ["Zn", 1.57, 1.52, -4.56], ["Zn", -4.57, 1.52, 1.56]], "0": [["Zn", 1.53, 1.54, 1.53], ["Zn", -1.53, 1.54, -1.54], ["Zn", -1.55, -1.55, 1.56], ["Zn", 1.56, -1.57, -1.56], ["Te", 3.05, -0.01, -0.02], ["Te", -3.05, 0.0, 0.01], ["Te", 0.0, 3.06, 0.0], ["Te", -0.01, 0.0, 3.06], ["Te", 0.02, -0.01, -3.06], ["Te", 0.0, -3.07, -0.01], ["Zn", -4.55, -1.54, -1.52], ["Zn", 4.55, -1.54, 1.52], ["Zn", 1.53, -1.54, 4.55], ["Zn", 4.56, 1.52, -1.55], ["Zn", -4.56, 1.53, 1.54], ["Zn", -1.54, 1.53, 4.56]], "-1": [["Zn", -1.54, -1.61, -1.22], ["Zn", 1.0, 1.74, -1.59], ["Te", 1.75, -1.69, -1.19], ["Te", -1.81, 1.62, -1.21], ["Te", 1.51, 1.36, 1.88], ["Te", -1.35, -1.54, 1.96], ["Zn", -3.18, 0.01, -2.69], ["Zn", 0.2, -3.18, -2.7], ["Zn", 3.28, -0.18, -2.74], ["Zn", 3.07, 2.97, 0.48], ["Zn", -2.96, -3.13, 0.63], ["Zn", -3.16, 2.97, 0.48], ["Zn", 3.11, -3.17, 0.44], ["Zn", 0.04, 2.88, 3.42], ["Zn", 3.0, -0.11, 3.4], ["Zn", -2.93, -0.1, 3.47]], "-2": [["Zn", -2.21, 0.85, 0.57], ["Zn", -1.59, -0.98, -1.73], ["Zn", -0.34, 1.76, 2.0], ["Te", -1.17, -1.79, 1.68], ["Te", -1.03, 1.79, -1.85], ["Te", 1.83, -1.57, -1.41], ["Te", 2.15, 1.23, 1.38], ["Zn", -2.25, 3.56, -0.41], ["Zn", -2.7, -3.28, 0.15], ["Zn", -2.81, -0.36, 3.26], ["Zn", 0.48, -3.16, 3.11], ["Zn", 3.42, -0.12, -2.9], ["Zn", 0.66, -3.24, -3.1], ["Zn", 0.65, 3.18, -3.17], ["Zn", 3.57, 2.86, -0.01], ["Zn", 3.44, -3.02, 0.03]]}}}, "notes": {"on all the methods": ["Charges from +4 to −4 were calculated, in a supercell of 54 atoms whose images lie 12.9 Å apart. There, at one mean-value k-point, away from Γ, VASP relaxed 133 defect structures with PBEsol, and then, with r²SCAN+rVV10, the best at each charge that the defect held. A relaxation stops, often at its first step in the second functional, once it is predicted to gain under 4 meV more in the first or 8 meV in the second (16 after its first step), and that gain is counted. One that runs out of steps may have up to 50 meV left. The size correction (after Kumagai and Oba) uses a static permittivity of 10.3. Of the structures in PBEsol, 72 began from random places, at charges of +3, +2, +1, 0, −1 and −2. Where PBEsol left other forms near the best there, the lowest few were relaxed in r²SCAN+rVV10 too. Last, nine in PBEsol began from the best structure of a nearby charge. That stage, with its finds carried to nearby charges, lowered the first supercell's own state by 0.14 eV at −1, 0.61 eV at −2, 0.68 eV at −3 and 0.40 eV at −4. Since the first supercell's size can decide between close structures, one more of them, at a charge of +1, was relaxed in r²SCAN+rVV10 in a larger one too. No clearly lower state came of that. After all that, two more structures were supplied, since other runs of ours suggested a lower state or a further stable charge. At −2 there was one that we had reached by relaxations, at this charge or others, from a starting structure with the guest in a host atom's place and that atom beside it. At −1 there was one that we had reached by relaxations, at this charge or others, from a structure that our searches by DFT had found for another guest in this crystal. Each was relaxed in r²SCAN+rVV10 in the first supercell and, if it was sound there, in the larger one, which decides. That lowered r²SCAN+rVV10's own state by 0.53 eV at −1 and 0.25 eV at −2. Each form that we had reached so was also tried in PBEsol at any nearby charge where it seemed promising, and only the best were supplied.", "But for what was supplied, only its likeliest places and some random ones were calculated, so a lower one may have been missed.", "A guest that takes a host atom's site, and leaves that atom between the others, can count as this defect too, but the search often misses such forms. The values aren't compared with those of the two as separate defects, which may cost less.", "Only the nearest neighbours are listed, so longer bonds may be left out.", "Every value leaves out spin–orbit coupling, which in r²SCAN+rVV10 narrows the host's gap by 0.27 eV (15%). It is strong in the 5d shell of W, so any level or spin that involves that shell is less sure.", "The host was relaxed with its symmetry kept. On a coarser k-mesh that both codes took, VASP's gap with the supercell's PAW files differs from our DFT code's in HSE06 by −0.140 eV (−6.0%), and in DD-RSH-CAM by −0.109 eV (−3.9%). The conduction-band bottom is set by our DFT code's gap, so depths below it from VASP's cells would change by as much against VASP's own.", "DD-RSH-CAM's share of exact exchange comes from the electronic permittivity in r²SCAN, and wasn't made self-consistent. Fitted to the screening in the random-phase approximation on r²SCAN's bands, its inverse range is 1.19 Å⁻¹.", "The search can still miss a lower structure. In 91 settled defects of a random sample, twelve further random starting structures at each charge that they held lowered the least energy at some Fermi level by over 0.1 eV in 11, in r²SCAN's first supercell. The median of those falls was 0.4 eV (17% of the gap), and the largest 1.9 eV. Counting unstable charges too, 27 of 424 states fell by over 0.1 eV. This record's values include no such further random structures.", "At a charge of −1 and −4, the stage with random starts replaced the search's earlier state, for a gain of under 0.5 eV. That earlier state didn't go on to any larger supercell or hybrid, where it could be the lower. ", "To scale any error here, 0.1 eV is 4.3% of this crystal's gap in HSE06. The tests and other runs of ours that the methods' notes cite mostly used earlier builds of the programs."], "on r²SCAN+rVV10": ["Aligned by the mean electrostatic potential, HSE06's valence-band top lies 0.28 eV below r²SCAN+rVV10's, and its conduction-band bottom 0.21 eV above r²SCAN+rVV10's, whose gap is 1.84 eV with the supercell's settings. Unless it is said below, a deep level stays put while those edges move, so its depth changes by that edge's shift.", "With r²SCAN+rVV10, VASP also relaxed the states that are stable or nearly so in a larger supercell, of 128 atoms whose images lie 17.2 Å apart, and corrected them likewise. That changed their energies by −0.08 eV at +3, −0.01 eV at +2, +0.02 eV at +1, 0.00 eV at 0, +0.03 eV at −1, −0.03 eV at −2 and −0.03 eV at −3. The results include those changes, while the structures and the relaxation that follows a capture are the first cell's. Any other charge takes the change of the nearest one that was repeated. Counting from the valence-band top, the first cell alone gave (+3/+2) at 0.17 eV; (+2/+1) at 0.77 eV; (+1/0) at 1.38 eV; (0/−1) at 1.88 eV; (−1/−2) at 2.14 eV.", "At a charge of +3, with three unpaired electrons and 89% of the atoms' spin on one W, it has 4 Zn at 2.84 Å and 6 Te at 2.99 Å. At a charge of +2, with two unpaired electrons and 88% of the atoms' spin on one W, it has 4 Zn at 2.68 to 2.86 Å and 6 Te at 2.97 to 3.11 Å. At a charge of +1, with one unpaired electron and 86% of the atoms' spin on one W, it has 4 Zn at 2.64 to 2.86 Å and 6 Te at 2.96 to 3.08 Å. At a charge of 0, it has 4 Zn at 2.65 to 2.71 Å and 6 Te at 3.06 Å. At a charge of −1, with three unpaired electrons and 88% of the atoms' spin on one W, it has 2 Zn at 2.55 Å and 4 Te at 2.71 to 2.83 Å, and one Zn atom has moved 2.7 Å away from it.", "At a charge of 0 the defect can capture a hole from the valence-band top, which frees 1.37 eV. The atoms then move, by 3.4 amu^½ Å in mass-weighted distance, and give 0.20 eV to phonons, so the emission peaks at 1.16 eV. Of that relaxation, 0.07 eV is the correction for the cell's size, mostly for the ions' polarisation beyond it. The motion and its forces are only those within the cell. By the forces that set off that motion, the phonons' mean energy is 17 meV, and so the Huang–Rhys factor is 12. That makes the band 0.14 eV wide at half its height in the cold, and 0.25 eV at 300 K. The two states' parabolas cross 1.7 eV up, which is the classical barrier to capture without light. Any error in HSE06's gap passes into these energies. Stiff modes rule the phonons' mean energy, so the Huang–Rhys factor is a lower bound. This isn't the light of a transition within W's own d or f shells, which wasn't calculated. In our tests of an earlier version of this method in GaN, emission peaks were 0.15 to 0.9 eV too low, or 4 to 26% of its gap.", "At a charge of −4 at least one starting structure didn't settle, or moved atoms too far out for this cell, and is left out. Where W has a partly filled d or f shell, its levels are less sure, since r²SCAN misplaces such a shell. That near the valence-band top, and at so high a charge, (+3/+2) may not lie in the gap at all, given the error of the correction for the cell's size. That near the conduction-band bottom, and at so high a charge, (−1/−2) may not lie in the gap at all, given the error of the correction for the cell's size.", "With the Fermi level at the valence-band top, the formation energy is 15.83 eV at a charge of −4. By these runs that charge is never stable, and in a larger cell the defect may not keep it.", "No formation energy is given at a charge of +4, where the spin that lay lowest in PBEsol had some of its charge in a band, so that the one that was kept may be an excited state.", "The size correction reaches 1.7 eV in the first supercell, so the energy at a charge of +3 is less sure. The level (+3/+2) lies inside r²SCAN's own valence band, and would leave the gap if it moved with that edge to HSE06's. The charge −1 is stable by only 0.08 eV, which is within this method's error, so it may not be stable at all. Its structure at a charge of −2 isn't described here, and may differ by bonds that are broken or made.", "The chemical potentials rest on energies at 0 K in r²SCAN+rVV10, by our DFT code, of the elements, the host and any competing phases, each relaxed within its symmetry and searched for lower magnetic states in small cells. Those phases were picked from lists of known and predicted crystals by earlier calculations and learned potentials' estimates, so one may have been missed. Unmeasured cells that seem to be only the host with a little of the guest weren't counted.", "At a charge of −1 and −2 it has in effect taken one Zn's site in the first supercell, so the atom without a site is the host's."], "on HSE06": ["Our DFT code then relaxed the perfect cell and 16 of the defect's structures in HSE06, on the same lattice but without dispersion forces. The perfect cell's atoms hardly moved. The valence-band top is the perfect cell's highest level, moved by HSE06's step from its k-point to the true top, and the gap of 2.3 eV is HSE06's by our DFT code.", "At each structure's end our DFT code searched for a lower electronic state, with the net spin free. The atoms were held in that search, so it can miss a state that is lower only once they have moved. At a charge of +4 it found a state 0.15 eV lower, with a net moment of 2.0 μB, which isn't counted, since a carrier is in a band or a wide orbital there, which gains too much by exchange with itself in so small a cell.", "At a charge of −1 the defect was also relaxed from the structure and spin that it has in DD-RSH-CAM, which gave no clearly lower state that it holds tightly. Last, this hybrid relaxed the defect straight from each supplied structure. At −1 and −2 that gave the state that counts, whose gain on relaxing is from there.", "With r²SCAN+rVV10, VASP also relaxed the states that are stable or nearly so in a larger supercell, of 128 atoms whose images lie 17.2 Å apart, and corrected them likewise. That changed their energies by −0.08 eV at +3, −0.01 eV at +2, +0.02 eV at +1, 0.00 eV at 0, +0.03 eV at −1, −0.03 eV at −2 and −0.03 eV at −3. HSE06 wasn't run in that cell, and its energies at those charges are given the same changes. Any other charge takes the change of the nearest one that was repeated.", "As the Fermi level rises through the gap, the defect's charge goes from +3 to +2, then +1, then 0, then −1, then −2. (+3/+2) lies 0.28 eV above the valence-band top and 2.04 eV below the conduction-band bottom. (+2/+1) lies 0.87 eV above the valence-band top and 1.45 eV below the conduction-band bottom. (+1/0) lies 1.46 eV above the valence-band top and 0.86 eV below the conduction-band bottom. (0/−1) lies 1.98 eV above the valence-band top and 0.34 eV below the conduction-band bottom. (−1/−2) lies 2.24 eV above the valence-band top and 0.09 eV below the conduction-band bottom.", "Counting from the valence-band top, the study from r²SCAN+rVV10's energies, in the same gap, has (+3/+2) at 0.24 eV; (+2/+1) at 0.79 eV; (+1/0) at 1.37 eV; (0/−1) at 1.90 eV; (−1/−2) at 2.07 eV.", "At a charge of +3, with three unpaired electrons and 77% of the atoms' spin on one W, it has 4 Zn at 2.87 Å and 6 Te at 2.96 Å. At a charge of +2, with two unpaired electrons and 77% of the atoms' spin on one W, it has 4 Zn at 2.69 to 2.89 Å and 6 Te at 2.95 to 3.05 Å. At a charge of +1, with one unpaired electron and 78% of the atoms' spin on one W, it has 4 Zn at 2.66 to 2.88 Å and 6 Te at 2.93 to 3.04 Å. At a charge of 0, it has 4 Zn at 2.67 to 2.72 Å and 6 Te at 3.03 Å. At a charge of −1, with three unpaired electrons and 76% of the atoms' spin on one W, it has 2 Zn at 2.55 to 2.58 Å and 4 Te at 2.72 to 2.83 Å, and one Zn atom has moved 2.7 Å away from it.", "The defect's own relaxation in HSE06 gained 0.05 eV at +4, 0.02 eV at +3, 0.03 eV at +2, 0.02 eV at +1, 0.01 eV at 0, 0.01 eV at −1, 0.01 eV at −2, 0.02 eV at −3 and 0.03 eV at −4.", "At a charge of +2 the defect can capture an electron from the conduction-band bottom, which frees 1.45 eV. The atoms then move, by 2.5 amu^½ Å in mass-weighted distance, and give 0.17 eV to phonons, so the emission peaks at 1.28 eV. Of that relaxation, 0.04 eV is the correction for the cell's size, mostly for the ions' polarisation beyond it. The motion and its forces are only those within the cell. By the forces that set off that motion, the phonons' mean energy is 19 meV, and so the Huang–Rhys factor is 8.9. That makes the band 0.13 eV wide at half its height in the cold, and 0.22 eV at 300 K. The two states' parabolas cross 2.5 eV up, which is the classical barrier to capture without light. Any error in HSE06's gap passes into these energies. Stiff modes rule the phonons' mean energy, so the Huang–Rhys factor is a lower bound. This isn't the light of a transition within W's own d or f shells, which wasn't calculated. This hybrid's light, as it's calculated here, wasn't checked against measurement.", "At a charge of −4 at least one starting structure didn't settle, or moved atoms too far out for this cell, and is left out. Where W has a partly filled d or f shell, its levels are less sure, since its starting structures and spins come mostly from semilocal functionals, and a hybrid too can misplace such a shell. That near the valence-band top, and at so high a charge, (+3/+2) may not lie in the gap at all, given the error of the correction for the cell's size. That near the conduction-band bottom, and at so high a charge, (−1/−2) may not lie in the gap at all, given the error of the correction for the cell's size.", "At a charge of −1 and −2 it has in effect taken one Zn's site in the first supercell, so the atom without a site is the host's."], "on DD-RSH-CAM": ["Our DFT code then relaxed the perfect cell and 15 of the defect's structures in DD-RSH-CAM, on the same lattice but without dispersion forces. The perfect cell's atoms hardly moved. The valence-band top is the perfect cell's highest level, moved by DD-RSH-CAM's step from its k-point to the true top, and the gap of 2.8 eV is DD-RSH-CAM's by our DFT code. DD-RSH-CAM's share of exact exchange falls from 100% at short range to 13% at long range, which is the inverse of the crystal's electronic permittivity, and is half way between at 0.4 Å.", "At each structure's end our DFT code searched for a lower electronic state, with the net spin free. The atoms were held in that search, so it can miss a state that is lower only once they have moved. At a charge of +4 it found a state 0.30 eV lower, with a net moment of 2.0 μB, which isn't counted, since a carrier is in a band or a wide orbital there, which gains too much by exchange with itself in so small a cell.", "Last, this hybrid relaxed the defect straight from each supplied structure. At −1 that gave the state that counts, whose gain on relaxing is from there. At −2 that gave no clearly lower state that is counted.", "With r²SCAN+rVV10, VASP also relaxed the states that are stable or nearly so in a larger supercell, of 128 atoms whose images lie 17.2 Å apart, and corrected them likewise. That changed their energies by −0.08 eV at +3, −0.01 eV at +2, +0.02 eV at +1, 0.00 eV at 0, +0.03 eV at −1, −0.03 eV at −2 and −0.03 eV at −3. DD-RSH-CAM wasn't run in that cell, and its energies at those charges are given the same changes. Any other charge takes the change of the nearest one that was repeated. But the hybrid's state takes −0.03 eV at −2 instead, which is r²SCAN+rVV10's change for another of its structures or spins.", "As the Fermi level rises through the gap, the defect's charge goes from +3 to +2, then +1, then 0, then −1, then −2. (+3/+2) lies 0.48 eV above the valence-band top and 2.32 eV below the conduction-band bottom. (+2/+1) lies 1.08 eV above the valence-band top and 1.72 eV below the conduction-band bottom. (+1/0) lies 1.69 eV above the valence-band top and 1.11 eV below the conduction-band bottom. (0/−1) lies 2.26 eV above the valence-band top and 0.55 eV below the conduction-band bottom. (−1/−2) lies 2.64 eV above the valence-band top and 0.17 eV below the conduction-band bottom.", "Counting from the valence-band top, the study from r²SCAN+rVV10's energies, in HSE06's gap of 2.3 eV, has (+3/+2) at 0.24 eV; (+2/+1) at 0.79 eV; (+1/0) at 1.37 eV; (0/−1) at 1.90 eV; (−1/−2) at 2.07 eV. That puts (+3/+2) 2.08 eV, (+2/+1) 1.53 eV, (+1/0) 0.96 eV, (0/−1) 0.42 eV and (−1/−2) 0.26 eV below HSE06's conduction-band bottom.", "At a charge of +3, with three unpaired electrons and 79% of the atoms' spin on one W, it has 4 Zn at 2.90 Å and 6 Te at 2.95 Å. At a charge of +2, with two unpaired electrons and 79% of the atoms' spin on one W, it has 4 Zn at 2.72 to 2.92 Å and 6 Te at 2.94 to 3.03 Å. At a charge of +1, with one unpaired electron and 80% of the atoms' spin on one W, it has 4 Zn at 2.68 to 2.90 Å and 6 Te at 2.93 to 3.03 Å. At a charge of 0, it has 4 Zn at 2.69 to 2.74 Å and 6 Te at 3.02 Å. At a charge of −1, with three unpaired electrons and 77% of the atoms' spin on one W, it has 2 Zn at 2.56 to 2.60 Å and 4 Te at 2.71 to 2.82 Å, and one Zn atom has moved 2.8 Å away from it.", "The defect's own relaxation in DD-RSH-CAM gained 0.09 eV at +4, 0.07 eV at +3, 0.07 eV at +2, 0.05 eV at +1, 0.04 eV at 0, 0.04 eV at −1, 0.08 eV at −2, 0.08 eV at −3 and 0.08 eV at −4.", "At a charge of 0 the defect can capture a hole from the valence-band top, which frees 1.69 eV. The atoms then move, by 3.4 amu^½ Å in mass-weighted distance, and give 0.22 eV to phonons, so the emission peaks at 1.47 eV. Of that relaxation, 0.07 eV is the correction for the cell's size, mostly for the ions' polarisation beyond it. The motion and its forces are only those within the cell. By the forces that set off that motion, the phonons' mean energy is 18 meV, and so the Huang–Rhys factor is 12. That makes the band 0.15 eV wide at half its height in the cold, and 0.26 eV at 300 K. The two states' parabolas cross 2.5 eV up, which is the classical barrier to capture without light. Any error in DD-RSH-CAM's gap passes into these energies. Stiff modes rule the phonons' mean energy, so the Huang–Rhys factor is a lower bound. This isn't the light of a transition within W's own d or f shells, which wasn't calculated. This hybrid's light, as it's calculated here, wasn't checked against measurement.", "At a charge of −4 at least one starting structure didn't settle, or moved atoms too far out for this cell, and is left out. Where W has a partly filled d or f shell, its levels are less sure, since its starting structures and spins come mostly from semilocal functionals, and a hybrid too can misplace such a shell. That near the conduction-band bottom, and at so high a charge, (−1/−2) may not lie in the gap at all, given the error of the correction for the cell's size.", "At a charge of −1 it has in effect taken one Zn's site in the first supercell, so the atom without a site is the host's."]}, "run_times": ["HSE06 single point, with a search for lower states, in our DFT code (54 atoms): 16 s on one H200.", "HSE06 relaxation, with a search for lower states, in our DFT code (54 atoms): 15 s on one H200.", "HSE06 band edges of the host in our DFT code (2 atoms): 9 s on 16 vCPUs (AMD EPYC).", "HSE06 relaxation, with a search for lower states, in our DFT code, 14 runs (55 atoms): 577 to 2,771 s each on 8 vCPUs (AMD EPYC, Intel Xeon).", "DD-RSH-CAM single point, with a search for lower states, in our DFT code (54 atoms): 28 s on one H100.", "DD-RSH-CAM relaxation, with a search for lower states, in our DFT code (54 atoms): 15 s on one H200.", "DD-RSH-CAM band edges of the host in our DFT code (2 atoms): 7 s on 16 vCPUs (AMD EPYC).", "DD-RSH-CAM relaxation, with a search for lower states, in our DFT code, 13 runs (55 atoms): 676 to 4,152 s each on 8 vCPUs (AMD EPYC, Intel Xeon).", "HSE06 relaxation, with a search for lower states, in our DFT code, 2 runs (55 atoms): 21 to 24 s each on one H100.", "HSE06 single point, with a search for lower states, in our DFT code (55 atoms): 3,035 s on 8 vCPUs (Intel Xeon).", "DD-RSH-CAM relaxation, with a search for lower states, in our DFT code, 2 runs (55 atoms): 32 to 33 s each on one H100.", "DD-RSH-CAM single point, with a search for lower states, in our DFT code (55 atoms): 1,853 s on 8 vCPUs (AMD EPYC).", "HSE06 single point of a reference in our DFT code (1 atoms): 14 s on 8 vCPUs (AMD EPYC).", "r²SCAN+rVV10 single point, with a search for lower states, in our DFT code, 7 runs (54 to 55 atoms): 56 to 295 s each on 8 vCPUs (AMD EPYC, AMD EPYC 9755, Intel Xeon).", "r²SCAN+rVV10 single point of a reference in our DFT code (1 atoms): 4 s on 8 vCPUs (AMD EPYC).", "G₀W₀ of the host in our DFT code (2 atoms): 7 s on 16 vCPUs (AMD EPYC).", "G₀W₀ of a doped supercell in our DFT code (55 atoms): 88 s on 16 vCPUs (Intel Xeon)."]}